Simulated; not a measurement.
{"formula": "Ca2TiSiO6", "space_group": "Fm-3m", "property": "core-level shift in X-ray photoemission", "of": {"line": "Ti 2p", "reference": "titanium, in space group 194"}, "method": {"name": "r²SCAN without spin–orbit coupling, with a core electron taken out of one atom in a supercell of 80 atoms, and the valence electrons relaxed (ΔSCF). Our own script subtracts the reference crystal's result", "program": "VASP 6.6.1, with our DFT code and pydefect 0.10.1 for a charged supercell's images", "known_error": "In our tests on 16 lines of oxides with a gap, 11 shifts were 0.4 to 1.5 eV above the measured ones, by 1.1 on average, and the others, which were Ti's and those of the narrow-gap Bi₂O₂Se, were up to 0.8 below them."}, "notes": ["The hole leaves the supercell charged. The screening part includes a correction of +0.48 eV for its periodic images, with the electrons' permittivity of 4.6 that our DFT code gives in r²SCAN.", "Counted from the valence band's top, as the known error's measurements of such crystals are too, a shift tells as much of that top as of the atom's charge. Counted from the Fermi level, as most spectra are, the line would lie higher by up to that top's real distance from the conduction band. The top is r²SCAN's, whose error differs between kinds of state, so a small shift between two crystals with unlike tops may be the functional's.", "A positive shift is a higher binding energy than the reference's. The initial-state part is from the level's depth in the ground state, and the screening part is positive where the hole is screened less well than in the reference. Satellites, vibrations and surfaces are left out.", "The level's depth is from the crystal's own cell, and the screening part from two runs of the supercell with the same settings, with the hole and without. There the hole's atom is a species of its own, and the others may have softer PAW files.", "The reference was calculated at its measured structure.", "The remaining notes are on the crystal's structure and ground state.", "The measured crystal that matches it was made under high pressure, and may be only metastable at normal pressure.", "The gap in r²SCAN is typically 20 to 30% too narrow, by our tests."], "structure": {"cell": {"a": 7.413}, "sites": [["Ca", "8c", 0.25, 0.25, 0.25], ["Ti", "4a", 0, 0, 0], ["Si", "4b", 0.5, 0.5, 0.5], ["O", "24e", 0.2605, 0, 0]], "relaxed_in": "r²SCAN", "starting_structure": "a measured one from the Crystallography Open Database"}, "values": {"binding_energy_from_the_valence_band_top_eV": 455.96, "binding_energy_shift_eV": 2.16, "initial_state_part_eV": 0.23, "screening_part_eV": 1.93, "counted_from": "the valence band's top", "reference_counted_from": "the Fermi level"}, "ground_state": {"method": "r²SCAN", "program": "our DFT code", "energy_above_hull_meV_per_atom": 82, "magnetic_order": "none"}, "run_times": {"this_property": ["Our DFT code, r²SCAN DFPT permittivity and Born charges with their ground state (10 atoms, 6×6×6 k-mesh, further k-points of its own for the field's response): 12 s on 4 vCPUs (AMD EPYC).", "pydefect, image-charge correction: 2 s on 4 vCPUs (AMD EPYC).", "Its runs, timed or not, include those on its reference."]}}